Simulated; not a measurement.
{"property": "core-level binding energies and their shifts (XPS)", "surface": "β-Si₃N₄(0001) with 6.0 NH₂ and 6.0 NH per nm²", "species": "What this step leaves on the surface.", "step": "First ligand exchange, on β-Si₃N₄(0001) with 6.0 NH₂ and 6.0 NH per nm²: Si(OEt)₄ binds at N–H and loses OEt as EtOH", "equation": "N–H* + Si(OEt)₄ → N–Si(OEt)₃* + EtOH", "notation": "A star marks what is bound to the surface. OEt is ethoxo.", "molecules": ["Si(OEt)₄, tetraethoxysilane (TEOS)", "EtOH, ethanol"], "structure_from": "r²SCAN+rVV10 in our DFT code relaxed it, after a search with a learned potential. In that functional the step's energy is -0.24 eV, where a negative one is downhill. That doesn't show that the step occurs, and the product may have lower forms.", "series": ["Core levels after a step on several surfaces: Si(OEt)₄ binds at X–H and loses OEt as EtOH, changing the surface", "Core levels after a step on β-Si₃N₄(0001) with 6.0 NH₂ and 6.0 NH per nm²: M(OEt)₄ binds at N–H and loses OEt as EtOH, changing the central atom M", "Core levels after a step on β-Si₃N₄(0001) with 6.0 NH₂ and 6.0 NH per nm²: SiL₄ binds at N–H and loses L as HL, changing the ligand L", "Core levels after a step on β-Si₃N₄(0001) with 6.0 NH₂ and 6.0 NH per nm²: a precursor of Si binds at N–H and loses OEt as EtOH, changing the rest of the precursor"], "slab": "The slab was cut from the bulk crystal, with five atomic planes. Its lowest layers are held at the bulk's places, and their cut bonds are capped with H. Its top was annealed with the learned potential PET-MAD-S 1.6, and r²SCAN+rVV10 then chose among several forms. Here its cell has 46 Si, 69 N, 59 H, 6 C and 3 O in all, on 1.50 nm², which makes 0.67 of the added species per nm². The crystal's own narrow channels run straight through the slab, to its held back.", "definition": "A binding energy is the energy that takes one electron out of that atom's core shell, with the other electrons relaxed and the nuclei held, as in the main line of an X-ray photoelectron spectrum (XPS). It counts from the clean face's vacuum level, with the substrate's own lines held where they are on the clean face, as spectra are aligned in practice. A measured spectrum counts from the sample's Fermi level, and so lies several eV lower, so it's the distances between the lines here, the substrate's included, that compare with one. A shift is this line less the other, so that a positive one is a higher binding energy. Its initial-state part is the change in the depth of the shell's Kohn–Sham level without a hole, and its final-state part is the rest, which is negative where the hole is better screened. Satellites, multiplets and vibrations are left out.", "method": "Plane-wave PAW DFT in VASP 6.6.1, in r²SCAN, HSE06 and PBEsol, all on that one structure, with a cutoff of 450 eV, real-space projectors, Gaussian smearing of 0.05 eV, the Γ point, and the Coulomb kernel cut off across the vacuum. The PAW files are Si_GW, N_GW, H, C and O. Each energy is the difference of two self-consistent total energies, with and without the hole (ΔSCF). The hole is spherical and has no spin, and the rest of the core is frozen. The runs have no spin. The electron leaves the slab. Our own classical correction turns the thin slab, with a hole in every cell, into a thick solid with one hole. It treats the hole as a charge in a layered dielectric (after Komsa and Pasquarello, Phys. Rev. Lett. 110, 095505, 2013), whose permittivity is the slab's own answer to a field in r²SCAN. With a hole the bands' fillings are held, with few or no empty bands, so VASP's warnings of too few bands and of their order are expected. The energy is minimised until a step gains under 3 meV, or for at most 16 steps (twice, if those still gain over 30), in PBEsol from the ground state's orbitals, and then in each other functional from the last one's. That aims at the state which grows out of the ground state, though where the hole pulls an empty level down, electrons can drift into it. Charges are Bader's, from critic2, and count the hole's own. They're only a rough guide to a shift, since a hole makes its atom's basin swell, and the border between two atoms of one element moves easily. So a species' gain of Bader electrons overstates what the hole draws from the slab, most of all where its atom is bonded to the surface. A bond here is a distance within about 0.4 Å of the sum of two covalent radii. For H that is 0.3 Å, so a line's fragment may be named without an H that bridges to the surface.", "scale": "The calculation gives only differences, so each functional is made to match one measured line of each element, which no shift depends on: Si 2p3/2 at 107.1 eV in SiH4 gas (our estimate from the 107.3 eV that Ozaki et al., 2016 give for Si 2p, which we take for the doublet's centre); O 1s at 539.9 eV in H2O gas (as given by Ozaki et al., 2016); C 1s at 290.84 eV in CH4 gas (as given by Wang and Chong, 2025); N 1s at 405.52 eV in NH3 gas (as given by Jana and Herbert, 2023).", "known_errors": "Our lab check was on OH, water and small molecules on oxides, half of them on TiO₂. r²SCAN missed 14 measured shifts between two lines of one element in one sample by 0.30 eV on average, or 11% of their mean size (HSE06 by 0.31 eV and PBEsol by 0.29 eV), and by 1.1 at most, and had the right sign in 14 of the 14 of 0.2 eV or more. It missed 4 distances between lines of unlike elements by 0.34 eV on average, or 0.16% (HSE06 by 0.26 eV and PBEsol by 0.53 eV), and by 0.5 at most. That met our own marks. It had no case like this one, with such a species on this sort of substrate, so these values' errors may be larger. On the molecules by which we chose the PAW files, r²SCAN's shifts differed on average from those of all-electron PySCF, whose whole core relaxes, by 0.18 eV for Si (7%; 6 molecules; 0.11 eV in the final-state part alone), 0.03 eV for O (2%; 8 molecules; 0.05 eV in the final-state part alone), 0.05 eV for C (1%; 10 molecules; 0.03 eV in the final-state part alone) and 0.04 eV for N (1%; 8 molecules; 0.02 eV in the final-state part alone). In tests on a few insulators and semiconductors, a line moved by 0.03 eV on average and 0.16 at most with the holes twice as far apart, at the same coverage (21 holes, in PBEsol); by 0.03 eV on average and 0.10 at most with a thicker slab (9 holes, in PBEsol); by 0.01 eV on average and 0.08 at most with a finer k-mesh (15 holes, in PBEsol); by 0.03 eV on average and 0.13 at most with a cutoff of 600 eV and exact projectors (9 holes, in r²SCAN). Between our thin slabs of one compound, the distance of the substrate's own lines from each other varies by up to about 0.4 eV (0.7 in SrTiO₃). No shift of a surface species from a free molecule was checked against measurements, and such a one also has the error of the face's vacuum level. The lines are for this coverage, and include the field of the species in the other cells. In three PBEsol tests outside metals, a quarter of the coverage moved a line by 0.14 to 0.37 eV, or 14 to 27% of the species' change to the vacuum level. A line also depends on its structure: bonds 0.02 Å shorter moved one molecule's Hf 4f by 0.22 eV.", "substrate": {"about": "Its own lines are of a hole on one atom near the clean slab's middle, which is only 4 Å under its outermost atoms, moved by their initial-state shifts to the mean of that element's atoms there.", "binding_energy_eV": {"Si 2p3/2": {"r²SCAN": 104.67, "HSE06": 104.68, "PBEsol": 104.55}, "N 1s": {"r²SCAN": 400.42, "HSE06": 400.44, "PBEsol": 400.55}}, "standard_deviation_of_those_atoms'_levels_in_r²SCAN_eV": {"Si": 0.05, "N": 0.1}, "electronic_permittivity_in_the_slab's_middle_in_r²SCAN": 4.1, "change_of_the_vacuum_level_from_the_clean_face's_in_r²SCAN_eV": 0.11}, "lines": [{"line": "Si 2p3/2", "atom": "Si1", "which_is": "Si in C6H15O3Si, bonded to 3 O, and to N of the surface", "atoms_like_it_with_itself": 1, "bond_lengths_ang": {"O": [1.64, 1.64, 1.64], "surface N": [1.69]}, "height_over_the_clean_face's_outermost_heavy_atom_ang": 1.6, "binding_energy_eV": {"r²SCAN": 106.07, "HSE06": 106.1, "PBEsol": 105.91}, "shifts": [{"from": "the substrate's own line", "eV": {"r²SCAN": 1.4, "HSE06": 1.42, "PBEsol": 1.36}, "initial-state_part_in_r²SCAN_eV": 0.69, "final-state_part_in_r²SCAN_eV": 0.71}, {"from": "free Si(OEt)4's Si bonded to 4 O", "eV": {"r²SCAN": -1.43, "HSE06": -1.45, "PBEsol": -1.45}, "initial-state_part_in_r²SCAN_eV": -0.4, "final-state_part_in_r²SCAN_eV": -1.03}], "in_r²SCAN": {"bader_charge_without_and_with_the_hole_e": [3.17, 3.33], "species'_gain_of_bader_electrons_with_the_hole": 0.31, "correction_for_the_hole's_images_already_included_eV": 2.38}}, {"line": "O 1s", "atom": "O2", "which_is": "O in C6H15O3Si, bonded to C and Si", "atoms_like_it_with_itself": 3, "bond_lengths_ang": {"C": [1.43], "Si": [1.64]}, "hydrogen_bonds": ["accepted from N, 2.26 Å from the H"], "height_over_the_clean_face's_outermost_heavy_atom_ang": 2.1, "binding_energy_eV": {"r²SCAN": 536.35, "HSE06": 536.31, "PBEsol": 536.42}, "shifts": [{"from": "free Si(OEt)4's O bonded to C and Si", "eV": {"r²SCAN": -1.21, "HSE06": -1.23, "PBEsol": -1.24}, "initial-state_part_in_r²SCAN_eV": -0.26, "final-state_part_in_r²SCAN_eV": -0.95}], "in_r²SCAN": {"bader_charge_without_and_with_the_hole_e": [-1.39, -0.79], "species'_gain_of_bader_electrons_with_the_hole": 0.11, "correction_for_the_hole's_images_already_included_eV": 2.44}}, {"line": "C 1s", "atom": "C3", "which_is": "C in C6H15O3Si, bonded to 2 H, O and C", "atoms_like_it_with_itself": 3, "bond_lengths_ang": {"H": [1.09, 1.1], "O": [1.42], "C": [1.52]}, "height_over_the_clean_face's_outermost_heavy_atom_ang": 2.5, "binding_energy_eV": {"r²SCAN": 290.93, "HSE06": 290.97, "PBEsol": 290.87}, "shifts": [{"from": "free Si(OEt)4's C bonded to 2 H, O and C", "eV": {"r²SCAN": -1.06, "HSE06": -1.07, "PBEsol": -1.12}, "initial-state_part_in_r²SCAN_eV": -0.12, "final-state_part_in_r²SCAN_eV": -0.94}], "in_r²SCAN": {"bader_charge_without_and_with_the_hole_e": [0.52, -0.56], "species'_gain_of_bader_electrons_with_the_hole": 0.08, "range_of_the_like_atoms'_initial-state_shifts_from_this_one_eV": [-0.15, 0.02], "correction_for_the_hole's_images_already_included_eV": 2.46}}, {"line": "C 1s", "atom": "C4", "which_is": "C in C6H15O3Si, bonded to 3 H and C", "atoms_like_it_with_itself": 3, "bond_lengths_ang": {"H": [1.09, 1.09, 1.09], "C": [1.52]}, "height_over_the_clean_face's_outermost_heavy_atom_ang": 2.7, "binding_energy_eV": {"r²SCAN": 289.33, "HSE06": 289.33, "PBEsol": 289.3}, "shifts": [{"from": "free Si(OEt)4's C bonded to 3 H and C", "eV": {"r²SCAN": -1.1, "HSE06": -1.11, "PBEsol": -1.15}, "initial-state_part_in_r²SCAN_eV": -0.18, "final-state_part_in_r²SCAN_eV": -0.92}], "in_r²SCAN": {"bader_charge_without_and_with_the_hole_e": [-0.02, -1.1], "species'_gain_of_bader_electrons_with_the_hole": 0.07, "range_of_the_like_atoms'_initial-state_shifts_from_this_one_eV": [-0.04, 0.12], "correction_for_the_hole's_images_already_included_eV": 2.49}}, {"line": "N 1s", "atom": "N5", "which_is": "surface N bonded to H and Si, and to Si of the species", "atoms_like_it_with_itself": 1, "bond_lengths_ang": {"H": [1.02], "Si": [1.73], "species Si": [1.69]}, "hydrogen_bonds": ["donated to N, 1.99 Å from the H"], "height_over_the_clean_face's_outermost_heavy_atom_ang": 0.0, "binding_energy_eV": {"r²SCAN": 401.46, "HSE06": 401.47, "PBEsol": 401.52}, "shifts": [{"from": "the substrate's own line", "eV": {"r²SCAN": 1.04, "HSE06": 1.03, "PBEsol": 0.97}, "initial-state_part_in_r²SCAN_eV": 0.54, "final-state_part_in_r²SCAN_eV": 0.5}], "in_r²SCAN": {"bader_charge_without_and_with_the_hole_e": [-2.02, -1.59], "correction_for_the_hole's_images_already_included_eV": 2.2}}], "agreement_of_the_functionals": {"shifts_whose_sign_they_agree_on": 6, "shifts_whose_sign_they_disagree_on": 0, "their_mean_span": "0.05 eV, or 4% of the shifts' mean size"}, "clean_face's_top_atoms'_binding_energies_in_r²SCAN_eV": ["N bonded to 2 H and Si, 0.0 Å deep: 402.16", "Si bonded to 4 N, 1.4 Å deep: 104.83", "N bonded to H and 2 Si, 1.5 Å deep: 400.95", "N bonded to 3 Si, 1.2 Å deep: 400.59", "Si bonded to 4 N, 2.9 Å deep: 104.71", "N bonded to 3 Si, 2.9 Å deep: 400.64"], "structure": {"about": "In Å, with z along the outward normal. The atoms with lines are numbered, and the rest of the species and the slab's nearest atoms follow.", "cell_ang": [[13.158, 0.0, 0.0], [-6.579, 11.395, 0.0], [0.0, 0.0, 24.0]], "atoms": ["Si1 0.00 0.00 0.00", "O2 -1.06 1.12 0.54", "C3 0.52 -2.52 0.89", "C4 2.02 -2.41 1.09", "N5 -0.21 -0.52 -1.59", "C 3.43 1.29 1.39", "C 1.92 1.26 1.38", "O 1.47 0.72 0.14", "H 3.79 1.75 2.32", "H 3.83 0.28 1.32", "H 3.81 1.87 0.55", "H 1.53 0.66 2.21", "H 1.50 2.27 1.49", "C -2.71 1.16 2.30", "C -2.42 0.78 0.87", "H -2.07 0.59 2.98", "H -2.52 2.22 2.46", "H -3.75 0.95 2.55", "H -2.59 -0.29 0.71", "H -3.07 1.33 0.18", "O -0.14 -1.26 1.03", "H 2.24 -1.93 2.04", "H 2.48 -3.40 1.09", "H 2.48 -1.83 0.29", "H 0.30 -2.94 -0.10", "H 0.08 -3.18 1.64", "H -0.37 -1.51 -1.74", "Si -0.66 0.37 -3.01", "H 1.76 2.71 -0.79", "H -1.57 2.89 -0.77", "H -3.45 -0.51 -1.50", "H 0.79 -3.04 -2.45", "H 2.04 0.00 -2.36", "H 1.73 -4.88 -0.76", "H -1.57 -4.57 -0.75", "H 3.88 0.19 -1.42", "H -2.70 1.27 -2.42", "H 5.03 -0.81 -0.76", "H 3.11 3.35 -1.53", "N 0.00 1.95 -2.85", "N -2.04 3.23 -1.59", "H -4.85 -1.05 -0.75", "H 3.12 -4.32 -1.48", "N -2.36 0.58 -3.09", "N -0.01 -2.93 -3.09", "N 2.14 -4.52 -1.61", "N -0.25 -0.47 -4.47", "N -4.44 -0.71 -1.61", "N 2.13 3.14 -1.63", "N 4.52 -0.56 -1.60"]}, "run_times": ["the ground state of a slab in VASP, in PBEsol and then r²SCAN and then HSE06, with its answer to a field (183 atoms): 1,758 s on 16 vCPUs (Intel Xeon).", "a core hole of a slab in VASP, in PBEsol and then r²SCAN and then HSE06, 5 runs (183 atoms): 741 to 1,243 s each on 16 vCPUs (AMD EPYC, Intel Xeon)."]}